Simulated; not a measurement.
{"formula": "Ba4Mn2O7", "space_group": "Cmce", "property": "electric field gradients and quadrupole couplings", "method": {"name": "r²SCAN+U (U = 1.7 eV on Mn)", "program": "dft", "known_error": "In our tests on 74 crystals, none a known magnet or with a U, 83 quadrupole couplings lay typically 10% from the measured ones, but small ones can be far off, and in four salts with nearly degenerate d orbitals Fe's Mössbauer splittings were mostly 1.6 to 3 times too large."}, "notes": ["The gradients are for atoms at rest. Vzz is the tensor's principal value of largest size. A coupling is the size of eQVzz/h, for the isotope's tabulated quadrupole moment Q (Stone, IAEA, INDC(NDS)-0833, 2021). A site's number counts its element's sites in the structure's order.", "The gradients are those of the magnetic state, whose order, uneven filling of the orbitals or slight distortion can give a site a gradient or an asymmetry that the structure's symmetry forbids. Where it makes a site's atoms differ, the largest is given. An NQR line leaves out the hyperfine field of that order, which would split it.", "The remaining notes are on the crystal's structure and ground state.", "In our tests on oxides, the gap in r²SCAN with a U missed measured ones by 0.5 eV on average, and was about as often too wide as too narrow.", "r²SCAN+U can choose the wrong magnetic order, or give one to a crystal that really has none."], "caution": "Some of these results are doubtful; see the notes after them.", "values": {"sites": {"Ba": {"Vzz_1e21_V_per_m2": 8.75, "asymmetry": 0.72, "isotope": "137Ba", "quadrupole_coupling_size_MHz": 49.9, "highest_NQR_line_MHz": 27.0}, "Mn": {"Vzz_1e21_V_per_m2": -2.63, "asymmetry": 0.94, "Vzz_axis": "along a (towards a neighbouring O)", "isotope": "55Mn", "quadrupole_coupling_size_MHz": 21.0, "highest_NQR_line_MHz": 5.61}, "O1": {"Vzz_1e21_V_per_m2": 7.53, "asymmetry": 0.66, "isotope": "17O", "quadrupole_coupling_size_MHz": 4.66, "highest_NQR_line_MHz": 1.3}, "O2": {"Vzz_1e21_V_per_m2": 8.4, "asymmetry": 0.39, "isotope": "17O", "quadrupole_coupling_size_MHz": 5.2, "highest_NQR_line_MHz": 1.52}, "O3": {"Vzz_1e21_V_per_m2": 4.89, "asymmetry": 0.58, "isotope": "17O", "quadrupole_coupling_size_MHz": 3.03, "highest_NQR_line_MHz": 0.858}}}, "structure": {"cell": {"a": 13.134, "b": 5.714, "c": 11.303}, "sites": [["Ba", "16g", 0.1457, 0.2384, 0.1271], ["Mn", "8f", 0, 0.2398, 0.8714], ["O", "4a", 0, 0, 0], ["O", "8f", 0, 0.0011, 0.2672], ["O", "16g", 0.148, 0.2354, 0.384]], "relaxed_in": "r²SCAN+U (U = 1.7 eV on Mn)", "starting_structure": "a guess, made by putting other elements into another crystal's structure, and relaxing or resizing it with learned potentials"}, "ground_state": {"method": "r²SCAN+U", "program": "dft", "energy_above_hull_meV_per_atom": 0, "magnetic_order": "antiferromagnetic"}, "notes_on_the_results": {"notes": ["By Löwdin's projections, Mn's d orbitals hold 5.09 electrons, and dxy + dx²−y² − (dxz + dyz)/2 − dz² is +0.12, with z along the axis of Vzz. These counts move charge from anions to cations, so they compare only between sites with like neighbours, and to about 0.03 electron. A positive imbalance makes Vzz more positive, but uneven p orbitals, which aren't counted, often outweigh it.", "Where the asymmetry is near 1, Vzz's sign and axis say little.", "The remaining notes are on the crystal's structure and ground state.", "The electrons with a U may settle in several states, and this is the lowest that a search found in this cell."]}, "run_times": {"this_property": ["r²SCAN+U single point with electric field gradients (26 atoms, 120 k-points, spin-polarised): 58 s on 16 vCPUs (AMD EPYC).", "r²SCAN+U single point (26 atoms, 120 k-points, spin-polarised): 2.9 min on 16 vCPUs (Intel Xeon).", "Together these used 62 vCPU-minutes."]}}